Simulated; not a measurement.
{"formula": "Cs2Mg(H2P2O7)2·2H2O", "space_group": "P-1", "property": "dielectric response", "method": {"name": "r²SCAN perturbation theory, at 0 K", "program": "dft"}, "notes": ["Any group that turns in the real crystal, and would add to the static permittivity, is held here in one orientation.", "The indices and the reflectance, at normal incidence, hold well below the gap and above the vibrations, and the polarisability is by Clausius and Mossotti's relation. A single permittivity is a mean over directions, and the single index and the reflectance follow from the mean electronic permittivity. The principal indices are listed lowest first, and the birefringence is their spread.", "Tensors have x along a and y in the plane of a and b, and a Born tensor is that of the atom at its site's listed position, with a row for each direction of the field. An element's sites are numbered in the structure's order.", "The listed frequencies are harmonic, at Γ and transverse, with each degenerate set given once. Stability away from Γ wasn't calculated.", "The remaining notes are on the crystal's structure and ground state.", "The gap in r²SCAN is typically 20 to 30% too narrow, by our tests."], "caution": "Some of these results are doubtful; see the notes after them.", "structure": {"cell": {"a": 7.057, "b": 7.459, "c": 7.98, "alpha": 83.64, "beta": 68.87, "gamma": 87.53}, "sites": [["Cs", "2i", 0.4099, 0.795, 0.2207], ["Mg", "1a", 0, 0, 0], ["H", "2i", 0.1164, 0.1952, 0.6553], ["H", "2i", 0.1271, 0.3226, 0.7971], ["H", "2i", 0.2224, 0.471, 0.0489], ["H", "2i", 0.3995, 0.2498, 0.4041], ["P", "2i", 0.1277, 0.2457, 0.2612], ["P", "2i", 0.2732, 0.6958, 0.7532], ["O", "2i", 0.0797, 0.2054, 0.784], ["O", "2i", 0.1136, 0.7233, 0.6482], ["O", "2i", 0.1665, 0.1219, 0.1162], ["O", "2i", 0.1977, 0.1819, 0.4144], ["O", "2i", 0.2228, 0.4356, 0.1764], ["O", "2i", 0.2374, 0.5095, 0.854], ["O", "2i", 0.2557, 0.8487, 0.8651], ["O", "2i", 0.473, 0.7031, 0.5839]], "relaxed_in": "r²SCAN", "starting_structure": "a measured one from the Crystallography Open Database"}, "values": {"static_permittivity": 5.47, "electronic_permittivity": 2.31, "ionic_permittivity": 3.15, "refractive_index": 1.52, "principal_refractive_indices": [1.504, 1.516, 1.541], "birefringence": 0.037, "reflectance_below_the_gap": 0.043, "electronic_polarisability_Å3_per_formula_unit": 28.3, "static_permittivity_tensor": [[6.64, 0.13, -0.02], [0.13, 5.07, -0.29], [-0.02, -0.29, 4.69]], "electronic_permittivity_tensor": [[2.36, 0.01, 0.03], [0.01, 2.27, -0.01], [0.03, -0.01, 2.3]], "born_charges_e": [{"site": "Cs", "mean": 1.34, "tensor": [[1.37, -0.06, 0.02], [-0.06, 1.34, 0.01], [0.03, -0.02, 1.32]]}, {"site": "Mg", "mean": 2.15, "tensor": [[1.96, 0.07, 0.05], [0, 2.39, 0.26], [0.07, 0.16, 2.12]]}, {"site": "H1", "mean": 0.61, "tensor": [[0.4, 0.02, 0.15], [0, 0.34, 0.11], [0.1, 0.16, 1.1]]}, {"site": "H2", "mean": 0.59, "tensor": [[0.54, 0.25, 0.08], [0.3, 0.91, 0.2], [0.07, 0.16, 0.33]]}, {"site": "H3", "mean": 0.83, "tensor": [[0.41, -0.08, 0.3], [-0.21, 0.45, -0.64], [0.38, -0.25, 1.62]]}, {"site": "H4", "mean": 0.9, "tensor": [[1.99, 0.57, -0.01], [0.33, 0.41, 0.01], [-0.04, -0.02, 0.31]]}, {"site": "P1", "mean": 3.29, "tensor": [[3.73, -0.25, 0.09], [0.03, 3.09, 0.05], [0.25, -0.27, 3.05]]}, {"site": "P2", "mean": 3.3, "tensor": [[3.52, -0.08, -0.02], [-0.05, 3.36, -0.24], [-0.22, -0.13, 3.03]]}, {"site": "O1", "mean": -1.12, "tensor": [[-0.98, -0.15, -0.12], [-0.13, -1.17, -0.1], [-0.11, -0.11, -1.2]]}, {"site": "O2", "mean": -1.7, "tensor": [[-2.96, 0.35, -0.07], [0.3, -0.92, 0], [-0.06, 0, -1.21]]}, {"site": "O3", "mean": -1.5, "tensor": [[-1.33, -0.02, -0.11], [-0.12, -1.66, -0.5], [-0.17, -0.37, -1.51]]}, {"site": "O4", "mean": -1.62, "tensor": [[-2.06, -0.05, -0.6], [-0.02, -1.01, 0.08], [-0.47, 0.12, -1.78]]}, {"site": "O5", "mean": -1.43, "tensor": [[-1.03, -0.21, -0.06], [-0.16, -1.64, 0.67], [-0.12, 0.58, -1.63]]}, {"site": "O6", "mean": -1.61, "tensor": [[-1.14, 0.04, -0.19], [-0.03, -2.04, 0.6], [-0.12, 0.47, -1.65]]}, {"site": "O7", "mean": -1.46, "tensor": [[-1.27, -0.1, -0.05], [-0.02, -1.79, -0.43], [0, -0.44, -1.32]]}, {"site": "O8", "mean": -1.5, "tensor": [[-2.16, -0.26, 0.57], [-0.16, -0.85, 0.07], [0.45, 0.03, -1.49]]}], "infrared_active_frequencies_cm-1": [56, 67, 77, 85, 91, 117, 139, 160, 198, 210, 216, 254, 273, 321, 325, 355, 370, 396, 418, 471, 479, 502, 535, 568, 587, 660, 692, 736, 749, 896, 908, 937, 961, 981, 1089, 1099, 1179, 1195, 1268, 1342, 1670, 2662, 2667, 3458, 3529], "permittivity_that_each_adds": [0.64, 0.29, 0.29, 0.12, 0.12, 0.06, 0.0, 0.0, 0.07, 0.03, 0.2, 0.02, 0.01, 0.14, 0.06, 0.02, 0.11, 0.01, 0.03, 0.07, 0.09, 0.02, 0.06, 0.04, 0.01, 0.08, 0.02, 0.02, 0.02, 0.04, 0.08, 0.03, 0.03, 0.01, 0.07, 0.01, 0.04, 0.04, 0.01, 0.01, 0.0, 0.04, 0.05, 0.01, 0.01], "other_optical_frequencies_cm-1": [45, 48, 58, 63, 85, 100, 107, 121, 130, 152, 180, 196, 236, 243, 294, 311, 329, 377, 408, 456, 471, 508, 533, 551, 587, 657, 691, 726, 753, 892, 912, 951, 956, 987, 1070, 1116, 1177, 1214, 1267, 1340, 1672, 2603, 2698, 3458, 3527], "highest_polar_longitudinal_frequency_cm-1": 3554}, "ground_state": {"method": "r²SCAN", "program": "dft", "energy_above_hull_meV_per_atom": 0, "magnetic_order": "none"}, "notes_on_the_results": {"notes": ["Of the 3.15 that the ions add to the mean permittivity, 0.64 comes from the vibration at 56 cm⁻¹ (kinetic energy 53% Cs, 33% O and 12% P), 0.29 from that at 77 cm⁻¹ (49% O and 39% Cs) and 0.29 from that at 67 cm⁻¹ (50% Cs and 37% O). The polar vibrations' mean frequency, weighted by what each adds and taken over inverse squares, is 92 cm⁻¹.", "The lowest optical vibration's kinetic energy is 84% Cs and 11% O, and the highest one's 93% H.", "A proton lies in a short hydrogen bond, which harmonic vibrations describe poorly.", "The structure's symmetry forbids piezoelectricity."], "on_the_method": {"known_error": "In our tests against measurements, in r²SCAN, electronic permittivities of main-group and closed-shell compounds were typically 4% too high (65 crystals), and static ones under 20 were 4% off (85, mostly measured at room temperature), but no tested crystal was molecular or hydrogen-bonded."}}, "run_times": {"this_property": ["r²SCAN DFPT Γ-point phonons, permittivity and Born charges with their ground state (31 atoms, 36 k-points, further k-points of its own for the field's response): 2.5 min on 16 vCPUs (Intel Xeon)."]}}